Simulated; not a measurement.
{"material": "amorphous Hf₉₂La₈ oxide", "nominal_atomic_percent": {"Hf": 31.08, "La": 2.7, "O": 66.22}, "how_its_cells_were_made": "The learned potential PET-MAD-S 1.6 cooled 6 melts of about 100 atoms (starting temperature 4400 to 4500 K) at 96 to 99 K/ps, with its pressure corrected to DFT's, to 45% of their starting temperature, and then to 300 K in a few ps. VASP, in r²SCAN+rVV10 without spin, then relaxed each glass's atoms and volume at 0 K. Springs kept the hot anions from pairing. So fast a quench leaves more disorder than a real glass has, and the composition may really crystallise or unmix.", "cell": "Number 4 of 6. One cell's values scatter about the glass's.", "atoms_in_the_cell": {"Hf": 31, "La": 2, "O": 65}, "structure": {"method": "A learned potential's quench, last relaxed in r²SCAN+rVV10 by our DFT code.", "cubic_cell_side_angstrom": 10.629, "positions_angstrom": {"Hf": [[4.89, 6.42, 3.98], [10.1, 8.36, 1.32], [9.97, 2.64, 0.76], [4.61, 5.28, 8.76], [4.12, 2.53, 4.24], [9.87, 4.61, 6.49], [8.32, 7.3, 4.28], [1.13, 7.04, 8.91], [8.01, 4.2, 3.46], [1.06, 0.04, 3.2], [6.9, 10.01, 10.16], [7.07, 1.34, 5.12], [8.84, 7.39, 8.15], [2.63, 5.03, 6.46], [0.71, 3.29, 3.33], [7.13, 7.02, 1.08], [2.77, 8.73, 1.77], [5.56, 9.5, 3.99], [1.15, 6.96, 4.21], [4.24, 1.1, 1.08], [6.34, 4.44, 6.15], [6.16, 8.79, 7.1], [4.12, 8.36, 9.55], [8.96, 1.54, 8.52], [8.25, 0.34, 2.19], [7.75, 4.69, 9.21], [2.16, 5.48, 1.28], [1.91, 3.48, 9.5], [9.76, 9.73, 6.2], [5.15, 4.17, 1.2], [1.33, 1.83, 6.22]], "La": [[1.45, 10.58, 9.42], [4.82, 1.67, 8.18]], "O": [[3.95, 2.8, 2.24], [10.56, 3.14, 5.17], [0.21, 2.23, 9.62], [2.63, 0.99, 7.41], [10.45, 8.1, 10.0], [4.05, 5.69, 2.2], [1.53, 5.07, 3.26], [6.01, 5.41, 10.32], [3.02, 0.11, 2.44], [10.23, 5.89, 8.13], [3.05, 6.44, 4.86], [8.86, 3.37, 7.88], [8.38, 0.69, 6.5], [1.98, 1.79, 4.01], [1.02, 3.63, 7.46], [9.31, 5.52, 4.59], [5.84, 10.42, 6.02], [1.04, 9.75, 1.16], [3.66, 9.89, 0.19], [8.02, 8.26, 6.24], [2.91, 7.28, 0.21], [7.5, 10.17, 3.98], [6.84, 5.08, 2.05], [6.63, 7.78, 3.05], [1.1, 5.34, 10.14], [2.39, 8.68, 8.58], [5.25, 9.88, 8.7], [7.73, 9.02, 8.59], [5.54, 2.46, 5.98], [9.62, 3.96, 2.38], [7.89, 3.35, 5.36], [10.47, 8.42, 7.51], [8.22, 6.54, 9.96], [10.13, 8.11, 4.8], [3.54, 4.58, 10.54], [4.66, 5.38, 6.56], [3.47, 3.66, 8.17], [7.71, 2.09, 3.16], [1.13, 7.18, 2.01], [2.83, 3.24, 5.62], [5.21, 4.22, 4.16], [10.54, 0.56, 7.65], [1.8, 8.84, 3.71], [5.27, 7.26, 8.26], [0.86, 5.85, 5.93], [8.16, 8.99, 0.84], [1.28, 3.47, 1.17], [5.21, 0.9, 3.87], [4.27, 8.27, 2.99], [2.92, 1.74, 10.18], [5.36, 8.02, 5.37], [10.39, 1.54, 2.44], [6.13, 3.96, 8.2], [7.91, 5.68, 7.25], [2.77, 6.09, 8.19], [5.4, 2.51, 0.12], [6.87, 5.86, 4.71], [8.41, 3.48, 10.54], [5.83, 8.23, 0.16], [0.44, 0.19, 5.17], [7.1, 1.05, 8.95], [8.93, 6.95, 2.28], [9.76, 9.76, 2.77], [6.22, 0.19, 1.34], [8.92, 0.83, 0.23]]}}, "density": {"method": "The volume that VASP's r²SCAN+rVV10 gave after the learned potential's quench.", "known_error": "It was 4% from the measured density (root mean square) in 45 oxide glasses and dense films.", "g_per_cm3": 9.47}, "thermal_conductivity": {"method": "Calculated by the harmonic theory of Allen and Feldman, in r²SCAN+rVV10 without spin, by our plane-wave PAW DFT code. That relaxed the cell's atoms again at its volume, to 0.003 eV/Å, and found its force constants by perturbation theory, at 500 eV and Γ. They were interpolated to 4×4×4 wavevectors, with the long-ranged forces of the Born charges. A mode's diffusivity sums its couplings to the others by the heat flux, and we gave that sum's delta function a Gaussian's standard deviation of 1.1 meV, which is four spacings of the lower half of the modes. The modes have Bose–Einstein statistics, and the structure is frozen at every temperature. Anharmonicity, the long free paths of sound waves, any electrons' heat and a film's interfaces are left out.", "known_error": "It usually reads low, and it failed its check on films. For about 55 bulk oxide glasses at room temperature, it gave a median 0.8 of the measured value, and 0.65 to 1.1 for eight in ten. About a quarter of those were measured as diffusivities, which we multiplied by our own heat capacities. For 19 oxide and nitride films the median was 0.8 too, but that range was 0.5 to 1.6, and it predicted the changes between one laboratory's films no better than assuming none. In–Zn and In–Ga–Zn oxides read 0.45 to 0.75, and no oxide of Hf or Zr could be checked. Other temperatures are nearly unchecked, and the cold values can be much lower still, as Si₃N₄'s was at 100 K.", "at_300_k_w_per_m_k": 0.897, "along_x_y_and_z_at_300_k_w_per_m_k": [0.859, 0.937, 0.895], "by_temperature_w_per_m_k": {"100 K": 0.427, "150 K": 0.599, "200 K": 0.731, "250 K": 0.828, "300 K": 0.897, "400 K": 0.983, "500 K": 1.03, "600 K": 1.06}}, "dielectric_response": {"method": "Perturbation theory in r²SCAN+rVV10 by our DFT code, on a shifted 2×2×2 mesh, with the ions' part from the harmonic modes at Γ. One soft mode can dominate that part in a cell.", "known_error": "These weren't themselves checked against measurements. In 356 oxide cells both constants were a median 2% above those of a method in VASP, whose static constant erred by about 25% against measured oxides. That one was 1.6 to 1.8 times too high for five of nine films with much La or Zr, and only 0.4 to 0.6 of the four highest measured constants, those of Nb₂O₅, SrTa₂O₆, LaLuO₃ and a bismuth borate.", "electronic_dielectric_constant": 4.49, "static_dielectric_constant": 23.8, "mean_born_charges_e": {"Hf": 5.02, "La": 4.35, "O": -2.53}}, "run_times": ["r²SCAN+rVV10 relaxation, perturbation theory with a field and Allen–Feldman sums in our DFT code (98 atoms): 788 s on 16 vCPUs (AMD EPYC)."]}